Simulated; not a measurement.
{"formula": "Ni2AuSi4", "space_group": "R-3m", "property": "plasma frequency and Fermi velocity", "method": {"name": "r²SCAN", "program": "The DFT code and BoltzTraP2 26.3.1", "known_error": "In our tests on 28 metals, its plasma frequencies missed the measured ones by 13% in the median and were mostly too high, most of all in the magnets Fe and FeSn, at 1.7 and 2.6 times the measured."}, "notes": ["BoltzTraP2 interpolated the bands from 256 irreducible k-points. The sums over the Fermi surface are at 300 K, without spin–orbit coupling. The plasma frequency is Drude's, unscreened. All electrons are taken to have one mean free path λ, which isn't calculated. Correlations that make electrons heavier are left out."], "values": {"plasma_frequency_eV": 5.67, "rms_fermi_velocity_1e5_m_per_s": 9.34, "resistivity_times_mean_free_path_1e-16_ohm_m2": 14.8, "lowest_plasma_frequency_eV": 3.19, "highest_plasma_frequency_eV": 6.56, "resistivity_times_mean_free_path_along_best_axis_1e-16_ohm_m2": 11.1, "resistivity_times_mean_free_path_along_worst_axis_1e-16_ohm_m2": 43.2}, "structure": {"cell": {"a": 3.737, "c": 24.297}, "sites": [["Ni", "6c", 0, 0, 0.1043], ["Au", "3a", 0, 0, 0], ["Si", "6c", 0, 0, 0.1983], ["Si", "6c", 0, 0, 0.4004]], "relaxed_in": "r²SCAN", "starting_structure": "a calculated one from the Alexandria database"}, "ground_state": {"method": "r²SCAN", "program": "dft", "energy_above_hull_meV_per_atom": 2, "magnetic_order": "none"}, "notes_on_the_results": {"notes": ["The plasma frequency is 6.56 eV in the ab plane and 3.19 along c, with a root mean square of 5.67. On their own k-mesh, these sums have 0.20 states per eV and atom at the Fermi level.", "The resistivity times λ is 11.1 × 10⁻¹⁶ Ω m² in the ab plane and 43.2 along c, with a harmonic mean of 14.8."]}, "run_times": {"this_property": ["r²SCAN single point with band energies, 2 runs (7 atoms, 512 k-points): 13 s (bands at 88 k-points) and 23 s (bands at 256 k-points) on 4 vCPUs (AMD EPYC).", "r²SCAN single point with band energies (7 atoms, 512 k-points, bands at 320 k-points): 8 s on 16 vCPUs (AMD EPYC).", "BoltzTraP2, band interpolation and Boltzmann transport, 2 runs (7 atoms, 6 bands): 12 s (256 irreducible k-points) and 13 s (88 irreducible k-points) on 4 vCPUs (AMD EPYC).", "Together these used 6.2 vCPU-minutes."]}}